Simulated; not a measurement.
{"formula": "Sr3AgSbO6", "space_group": "R-3c", "property": "relaxed structure and formation energy", "method": {"name": "r²SCAN", "program": "dft", "known_error": "On oxides and halides in our tests, it missed measured formation enthalpies by 0.07 eV per atom and volumes by 1% on average. Its competing phases and elements may have used any of our builds. Put on one zero, their energies agreed within 0.13 meV per atom in nine of ten, but about one magnetic run in fifty ended in another state."}, "notes": ["A learned potential took the relaxation's first steps, and DFT finished it. No distortion of lower symmetry was looked for, except any that an order of spins or orbitals brings, so the crystal may be unstable against one.", "The values with spin–orbit coupling rest on a further run, with no atom moved. All the others leave it out.", "The hull is built from a list of measured and predicted phases of these elements, in the same method. Most of those were relaxed by a learned potential and then loosely by DFT, which in a few left the potential's cell as it was.", "In our tests the cohesive energies of 22 transition metals missed by 0.4 eV per atom on average, and a compound carries its elements' errors in proportion.", "Our list of phases has no other structure of this formula, so none was compared.", "r²SCAN puts Cu's and Ag's filled d levels too high, so such a compound's gap is typically 0.8 to 1.5 eV too narrow, and can close."], "structure": {"cell": {"a": 9.722, "c": 11.971}, "sites": [["Ag", "6a", 0, 0, 0.25], ["Sr", "18e", 0.348, 0, 0.25], ["Sb", "6b", 0, 0, 0], ["O", "36f", 0.0246, 0.1811, 0.4048]], "relaxed_in": "r²SCAN", "before_relaxation": {"source": "a guess, made by putting other elements into another crystal's structure, and relaxing or resizing it with learned potentials", "space_group": "R-3c", "cell": {"a": 9.741, "c": 11.931}, "sites": [["Ag", "6a", 0, 0, 0.25], ["Sr", "18e", 0.3476, 0, 0.25], ["Sb", "6b", 0, 0, 0], ["O", "36f", 0.0246, 0.1808, 0.4045]]}}, "values": {"formation_energy_eV_per_atom": -2.327, "energy_above_hull_meV_per_atom": 0, "cohesive_energy_eV_per_atom": 4.86, "band_gap_eV": 2.47, "gap_is_direct": false, "least_direct_gap_eV": 2.7, "density_g_per_cm3": 5.98, "volume_Å3_per_atom": 14.85, "magnetic_order": "none", "formation_energy_with_spin_orbit_eV_per_atom": -2.322, "band_gap_with_spin_orbit_eV": 2.43, "least_direct_gap_with_spin_orbit_eV": 2.64, "dimensions_of_bonding": 3, "is_polar": false, "nearest_neighbours_Å": {"Sb–O": 2.01, "Ag–O": 2.48, "Sr–O": 2.55}, "neighbours": {"Ag": "6 O at 2.48 Å [distorted AgO₆ trigonal prism]", "Sr": "8 O at 2.55 to 2.89 Å", "Sb": "6 O at 2.01 Å [SbO₆ octahedron]", "O": "1 Sb at 2.01 Å, 1 Ag at 2.48 Å and 4 Sr at 2.55 to 2.89 Å"}, "shortest_distances_of_other_pairs_Å": {"Ag–Sb": 2.99, "Sr–Sb": 3.32, "Ag–Sr": 3.38, "Sr–Sr": 3.75}, "lowest_mixture_of_other_formulas": [{"formula": "Sr6Sb2O11", "space_group": "P1", "share_of_atoms": 0.792, "formation_energy_eV_per_atom": -2.655, "structure_is_by_analogy": true}, {"formula": "SrAg3O4", "space_group": "Pm-3n", "share_of_atoms": 0.121, "formation_energy_eV_per_atom": -0.976, "structure_is_from": "OQMD"}, {"formula": "Ag", "share_of_atoms": 0.045}, {"formula": "Sr2Sb2O7", "space_group": "Imma", "share_of_atoms": 0.042, "formation_energy_eV_per_atom": -2.335, "structure_is_from": "the Materials Project"}], "energy_above_that_mixture_meV_per_atom": -10}, "notes_on_the_results": {"notes": ["Through its 6 O, Ag shares faces with 2 Sb, edges with 9 Sr, and corners with 6 Sr. Through its 8 O, Sr shares faces with 4 Sr and 2 Sb, edges with 3 Ag and 4 Sr, and corners with 2 Ag, 4 Sr and 2 Sb. Through its 6 O, Sb shares faces with 2 Ag and 6 Sr, and corners with 6 Sr.", "The formation energy is relative to fcc Ag, fcc Sr (ferromagnetic in r²SCAN, unlike the real metal; the moments lower that metal by about 8 meV per Sr atom), rhombohedral Sb and O₂ molecules.", "The relaxed crystal is itself among the listed phases, one built by analogy with a form of LiSr₃SbO₆.", "No moments survive from a start with parallel spins.", "The band gap is indirect, from the zone-boundary point k = (0, 0.5, 1) to Γ. The least direct gap lies at Γ. Here k is in the reciprocal axes of the conventional cell."]}, "run_times": {"relaxation_and_ground_state": ["The learned potential PET-MAD, first guess at the structure, which DFT may not use (22 atoms): 12 s on 4 vCPUs (AMD EPYC).", "r²SCAN single point, 3 runs (22 atoms): from 9 s (3×3×3 k-mesh) to 21 s (128 k-points) on 4 vCPUs (AMD EPYC), summing to 51 s.", "r²SCAN relaxation (22 atoms, 32 k-points, 5 steps): 20 s on 4 vCPUs (AMD EPYC).", "r²SCAN single point with band energies (22 atoms, 32 k-points, bands at 42 k-points): 10 s on 16 vCPUs (AMD EPYC).", "r²SCAN single point with band energies, 2 runs (22 atoms, 32 k-points): 14 s (bands at 12 k-points) and 17 s (bands at 21 k-points) on 4 vCPUs (AMD EPYC).", "r²SCAN+SOC single point with band energies (22 atoms, 3×3×3 k-mesh, bands at 10 k-points): 22 s on 16 vCPUs (Intel Xeon).", "Together these used 16 vCPU-minutes."]}}